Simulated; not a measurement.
{"title": "A matched pair for the selective deposition of Ru: Ru(EtCp)₂, with SiMe₂(NMe₂)₂ as the inhibitor, on oxidised TiN and on SiOCH", "precursor": "Ru(EtCp)₂ [bis(ethylcyclopentadienyl)ruthenium]", "inhibitor": "SiMe₂(NMe₂)₂ [bis(dimethylamino)dimethylsilane]", "co-reactant": "H₂ [hydrogen]", "series": ["Selective deposition: Ru(EtCp)₂ [bis(ethylcyclopentadienyl)ruthenium], after SiMe₂(NMe₂)₂ [bis(dimethylamino)dimethylsilane], on two surfaces. The first is each member in turn, and the second is methylated amorphous SiO₂ (a model of SiOCH), with 2.8 Si–CH₃ and 1.4 OH per nm²", "Selective deposition: Ru(EtCp)₂ [bis(ethylcyclopentadienyl)ruthenium], after each inhibitor, on two surfaces. The first is TiN(111), with a full layer of O in the places of the next N, and H on one O in three, and the second is methylated amorphous SiO₂ (a model of SiOCH), with 2.8 Si–CH₃ and 1.4 OH per nm²"], "method": "Plane-wave PAW DFT, on periodic slabs. Learned potentials quenched any glass and proposed the poses and paths, and r²SCAN+rVV10 refined the lowest, so it gives the structures, bond lengths and charges. The other functionals' energies are single points on those structures, with hybrids only where the slab has a gap. A lower pose or path may exist, and only a few sorts of first reaction were searched. On a layer those were up to three sorts at what is left of the surface, and one attack on the inhibitor.", "known_errors": "Such calculations failed our test of whether they predict a measured selectivity. A kinetic rule, which we fixed beforehand, turned their energies into a call of growth on one surface, on the other, or with no selectivity. It was right for 22 of 50 published cases (44%), where always saying “no selectivity” is right for 25. Of the 25 selective cases it got 6 and had 3 backwards, and it called 9 of the other 25 selective. Where all the functionals agreed it was right for 19 of 38. On 24 further cases it got 11, as does that same guess. This tests the slabs, the energies and that rule together, and says nothing of any one energy's accuracy. The simpler comparisons of rates that are given here weren't tested themselves, and neither they nor the methods' agreement should be read as a forecast of whether or where a film grows. Each surface is one small, ideal patch, which is taken to stay as it is. A rate is that of the most reactive site that was found, however scarce, so a face with few such sites can seem as reactive as one with many. Steps, grain boundaries, dirt, later reactions, the precursor's decomposition in the gas and the growth of nuclei are left out, so a ratio of first steps' rates isn't a film's selectivity. This method's transition states missed our check against measurements: r²SCAN+rVV10 put 18 of 19, mostly of small molecules on silicon and metals, lower against the gas than experiments do, and was off by 0.38 eV on average (76% of their mean size, or 3.7 decades in a rate at 250 °C), and rev-vdW-DF2 by 0.30 eV (59%). A second check judged r²SCAN+rVV10's mean errors by pass marks that we fixed beforehand. Its measurements are mostly of small molecules, and its desorptions mostly of weakly bound ones, near 200 K. The 55 free-energy barriers to desorption from metals were 22% off, mostly too high, which passes, but is no better than guessing one value for all (rev-vdW-DF2 was 30% off, mostly too low, and misses). Without Au and Ag r²SCAN+rVV10's error is 32%, which would miss. The 31 on bare oxides and graphite were 18% off, which passes (rev-vdW-DF2 was 29% off, and misses). The 20 prefactors of desorption were 1.5 decades off, mostly too high, which only just passes, but is no better than guessing one value for all. The 16 free-energy barriers to a first reaction on metals were 26% off, mostly too low, which misses (rev-vdW-DF2 was 26% off, mostly too low, and misses). The 14 free-energy barriers to a layer's decomposition on metals were 51% off, mostly too high, which misses, and is no better than guessing one value for all (rev-vdW-DF2 was 50% off, and misses). The worst was four times too high, in a perfect layer that left its fragments no free site, and 3 more layers gave no value. The 10 chances that a precursor reacts at a collision were 4.2 decades off, too high in 8, which misses, and is no better than guessing one value for all (rev-vdW-DF2 was 4.0 decades off, too high in 8, and misses). About half of those references are our estimates from the dose that saturates a face, whereas the calculation is for its best site. The 12 chances that H₂ or CH₄ reacts at a collision with a metal were 1.6 decades off, too high in 12, which passes (rev-vdW-DF2 was 1.0 decades off, too high in 10, and passes). The 43 full layers' densities were 27% off, which misses. On metals the outcome was right for 42 of 43 molecules that react on heating, and 18 of 27 that leave whole, which misses. Another 5 of its slowest cases hadn't ended. No rate was checked for a precursor of Mo, Ru or Hf, on a native oxide, or for any precursor on a layer. Our oxidised TiN ends in a closed, ordered layer, in which each O is bonded to three Ti, with no terminal OH or open Ti. In r²SCAN+rVV10 at 250 °C, eight inhibitors reacted 3 to 26 decades more slowly on it than on our amorphous TiO₂, so a real, disordered oxide on TiN may be far more reactive. The SiOCH slab may not be in its lowest form. ", "definitions": "Energies are electronic ones, in eV, with no zero-point term. A binding energy, a top and a reaction energy count from the surface and the molecule apart, and are negative where they lie lower. A reaction's top is its highest saddle, or what stands in for one, and its products may lie higher still. Its barrier is that top above the whole molecule's bound state, as it's given. No barrier was searched between that state and the gas or a path's start, so the desorption barrier is taken as the binding's size. A reaction's values are those of the site where its path was followed, and its product may lie lower at another. A table of the fastest reaction's rates takes each method's own fastest at each temperature. But on a layer each reaction's way in from the gas was followed too, and gives the top where it's the harder step. A layer's loss counts from the intact layer, with any co-reactant apart. It's that of one of the better-held molecules, so a weaker one may go sooner, and the last ones later. A method that has no value for it is given r²SCAN+rVV10's in the fates. Those and the uptakes are a freshly dosed layer's, before any co-reactant. A star marks what is bound to the surface, and ·H a molecule or ligand that has taken up a hydrogen.", "rates": {"about": "Rates are by transition-state theory, from each named method's energies on r²SCAN+rVV10's structures, with a value for each temperature. The spread is the range of the methods' logarithms. rev-vdW-DF2 and optB88-vdW are close kin, so their agreement shows little. Gases are ideal, with their translation, rigid rotation, symmetry number and spin. Calculated vibrations are r²SCAN+rVV10's harmonic ones, of the whole molecule and of the surface's light atoms that it engages. A small imaginary one counts as real, and any under 50 cm⁻¹ is raised to that. Estimated vibrations come from a rule of ours, which turns a gas's rigid motions into soft vibrations and is fitted to calculated ones, so their prefactors are only typical ones. On 919 calculated states, most of them outside that fit, it misses the free energy's thermal part by 12% on average (about 13-fold in a rate at 280 °C), and by far more with bulky ligands, so it's shifted to match a like calculated state where there is one. For a bulky precursor that is bonded or reacting on an insulator's layer, that shift instead comes from fits of ours to how tightly its structure is held, made on about 4,000 calculated states. With each face left out in turn, they miss those states' thermal part by 5% on average (about threefold in a rate at 250 °C). They're less sure in the most crowded states, and at a top that is no saddle. Every site is taken to cover 0.2 nm², to match the calculated one, to ignore its neighbours and to trap each molecule that strikes it while it's empty. Desorption follows from that by detailed balance. “At once” marks a constant over kT/h, about 10¹³ s⁻¹, where this theory fails and no spread is given. A reaction's rate is how fast an unreacted site is converted for good, if that were its only reaction. A product can fall back until its by-product leaves, or until a further step uses it up, which is assumed to take a second. Only the time that a site spends unreacted is counted, so a rate can exceed that step's. A reaction with no barrier, whose product lies below the bound molecule, is taken straight from the gas, with no wait as that molecule, so its rate is an upper limit. A layer's group that leaves as a molecule counts as lost only once it's in the gas. The rate includes the wait for a molecule, so it can't exceed the collisions, and methods that all reach that limit may still differ on the barrier. Tunnelling, other conformers and a weakly bound molecule's free gliding are left out, so the spread isn't the whole error. These are single steps on an ideal face, and not rates of growth.", "celsius": [150, 250, 350], "pressures_Pa": {"precursor": 10, "inhibitor": 100, "co-reactant": 100}}, "surfaces": {"oxidised TiN": {"is": "TiN(111), with a full layer of O in the places of the next N, and H on one O in three", "note": "The full, ordered layer is an idealised ending.", "work_function_eV": {"r²SCAN+rVV10": 3.53}}, "SiOCH": {"is": "methylated amorphous SiO₂ (a model of SiOCH), with 2.8 Si–CH₃ and 1.4 OH per nm²", "note": "This is one patch of 1.5 nm² of one glass, whose sites differ from each other and from other patches'. It has strained small rings, and hollows about 5 Å deep. Its methyls are all on top, where a real low-k film also has them inside, and often pores.", "slab's_band_edges_from_the_vacuum_eV": {"r²SCAN+rVV10": {"highest_filled": -7.73, "lowest_empty": -1.43}, "HSE06-D3(BJ)": {"highest_filled": -8.57, "lowest_empty": -1.24}}}}, "precursor_on_the_clean_surfaces": {"SiOCH": {"cell": "1.45 nm², 109 atoms before the gas, 1×1 k-points and 540 eV", "whole_molecule": {"shortest_distances_Å": {"its C to the face's H": 2.1}, "bader_charge_of_the_bound_molecule_e": 0.03, "binding_energy_eV": {"r²SCAN+rVV10": -0.84, "rev-vdW-DF2": -0.77, "optB88-vdW": -1.1, "HSE06-D3(BJ)": -0.97, "ωB97M-V": -0.9, "spread": "0.33 eV (39%)"}, "vibrations": "calculated", "desorption": {"log10_prefactor_per_second_at_250_C": 17.3, "log10_rate_constant_per_second": {"r²SCAN+rVV10": [8.6, 10.3, 11.4], "rev-vdW-DF2": [9.3, 10.9, 11.9], "optB88-vdW": [5.5, 7.8, 9.3], "HSE06-D3(BJ)": [7.0, 9.0, 10.3], "ωB97M-V": [7.8, 9.6, 10.8], "spread": [3.8, 3.1, 2.6]}}}, "fastest_reaction_by_r²SCAN+rVV10_at_250_C": {"equation": "O–H* + Ru(EtCp)₂ → O–Ru(EtCp)* + EtCpH", "doubts": ["Some of these results are doubtful; see the notes after them."], "sort": "exchange of its EtCp with the face's O–H", "lengths_at_its_top_Å": {"O–H, parting": 1.24, "H–C, forming": 1.35, "Ru–O, forming": 2.17}, "barrier_eV": {"r²SCAN+rVV10": 2.02, "rev-vdW-DF2": 1.98, "optB88-vdW": 1.91, "HSE06-D3(BJ)": 2.21, "ωB97M-V": 2.35, "spread": "0.44 eV (22%)"}, "top_eV": {"r²SCAN+rVV10": 1.18, "rev-vdW-DF2": 1.2, "optB88-vdW": 0.81, "HSE06-D3(BJ)": 1.24, "ωB97M-V": 1.44, "spread": "0.63 eV (53%)"}, "reaction_energy_with_the_by_product_in_the_gas_eV": {"r²SCAN+rVV10": 1.98, "rev-vdW-DF2": 1.89, "optB88-vdW": 1.57, "HSE06-D3(BJ)": 1.96, "ωB97M-V": 2.02, "spread": "0.45 eV (23%)"}, "desorption_barrier_of_the_by_product_eV": {"r²SCAN+rVV10": 1.73, "rev-vdW-DF2": 1.62, "optB88-vdW": 1.71, "HSE06-D3(BJ)": 1.57, "ωB97M-V": 1.57, "spread": "0.16 eV (9%)"}, "vibrations": "calculated", "log10_prefactor_per_second_at_250_C": 12.2, "notes_on_the_results": {"doubts": ["A stretch of its way has no located saddle, and a higher one may lie there."]}}, "log10_rate_of_the_fastest_reaction_per_site_per_second": {"r²SCAN+rVV10": [-18.6, -14.5, -11.5], "rev-vdW-DF2": [-17.8, -13.6, -10.9], "optB88-vdW": [-13.9, -10.6, -8.3], "HSE06-D3(BJ)": [-18.7, -14.3, -11.4], "ωB97M-V": [-19.5, -15.1, -12.5], "spread": [5.6, 4.5, 4.2]}}}, "inhibitor_on_the_clean_surfaces": {"oxidised TiN": {"cell": "0.93 nm², 112 atoms before the gas, 3×3 k-points and 540 eV", "whole_molecule": {"shortest_distances_Å": {"its N to the face's H": 1.51}, "its_most_stretched_bond": "Si–N, by 4%", "bader_charge_of_the_bound_molecule_e": 0.13, "binding_energy_eV": {"r²SCAN+rVV10": -1.2, "rev-vdW-DF2": -1.08, "optB88-vdW": -1.32, "spread": "0.24 eV (20%)"}, "vibrations": "calculated", "desorption": {"log10_prefactor_per_second_at_250_C": 18.8, "log10_rate_constant_per_second": {"r²SCAN+rVV10": [5.3, 7.9, 9.6], "rev-vdW-DF2": [6.7, 9.0, 10.6], "optB88-vdW": [3.8, 6.7, 8.6], "spread": [2.9, 2.3, 2.0]}}}, "fastest_reaction_by_r²SCAN+rVV10_at_250_C": {"equation": "SiMe₂(NMe₂)₂ → SiC₆H₁₈N₂(H)*, with what it took from the face in brackets", "doubts": ["Some of these results are doubtful; see the notes after them."], "sort": "a reaction in which the face's O–H bond parts", "bader_charge_of_the_gas's_atoms_at_its_end_e": 0.29, "reaction_energy_eV": {"r²SCAN+rVV10": -1.24, "rev-vdW-DF2": -1.16, "optB88-vdW": -1.39, "spread": "0.23 eV (19%)"}, "vibrations": "calculated", "notes_on_the_results": {"doubts": ["No barrier was found on the path to its product. By r²SCAN+rVV10 at 250 °C its product mostly falls back, so its rate rests on the assumed further step, and would be higher if that is quicker."]}}, "log10_rate_of_the_fastest_reaction_per_site_per_second": {"r²SCAN+rVV10": [0.1, -2.6, -3.8], "rev-vdW-DF2": [-0.9, -3.3, -4.5], "optB88-vdW": [1.8, -1.2, -2.9], "spread": [2.7, 2.1, 1.6]}, "other_reactions": [{"equation": "O–H* + SiMe₂(NMe₂)₂ → O–SiMe₂(NMe₂)* + HNMe₂", "doubts": ["Some of these results are doubtful; see the notes after them."], "r²SCAN+rVV10": {"reaction_energy_with_the_by_product_in_the_gas_eV": -1.04}, "notes_on_the_results": {"doubts": ["Its top is a constrained structure, and no saddle."]}}]}, "SiOCH": {"cell": "1.45 nm², 109 atoms before the gas, 1×1 k-points and 540 eV", "whole_molecule": {"shortest_distances_Å": {"its N to the face's H": 1.6}, "bader_charge_of_the_bound_molecule_e": 0.1, "binding_energy_eV": {"r²SCAN+rVV10": -0.92, "rev-vdW-DF2": -0.86, "optB88-vdW": -1.1, "HSE06-D3(BJ)": -0.95, "ωB97M-V": -0.9, "spread": "0.24 eV (26%)"}, "vibrations": "calculated", "desorption": {"log10_prefactor_per_second_at_250_C": 18.3, "log10_rate_constant_per_second": {"r²SCAN+rVV10": [8.5, 10.4, 11.6], "rev-vdW-DF2": [9.1, 10.8, 12.0], "optB88-vdW": [6.3, 8.6, 10.1], "HSE06-D3(BJ)": [8.0, 10.0, 11.3], "ωB97M-V": [8.6, 10.5, 11.7], "spread": [2.8, 2.2, 1.9]}}}, "fastest_reaction_by_r²SCAN+rVV10_at_250_C": {"equation": "O–H* + SiMe₂(NMe₂)₂ → O–SiMe₂(NMe₂)* + HNMe₂", "sort": "exchange of its NMe₂ with the face's O–H", "lengths_at_its_top_Å": {"O–H, parting": 1.72, "H–N, forming": 1.04, "Si–O, forming": 2.26}, "barrier_eV": {"r²SCAN+rVV10": 0.56, "rev-vdW-DF2": 0.56, "optB88-vdW": 0.52, "HSE06-D3(BJ)": 0.6, "ωB97M-V": 0.48, "spread": "0.12 eV (21%)"}, "reaction_energy_with_the_by_product_in_the_gas_eV": {"r²SCAN+rVV10": -1.1, "rev-vdW-DF2": -1.01, "optB88-vdW": -1.2, "HSE06-D3(BJ)": -1.18, "ωB97M-V": -1.14, "spread": "0.19 eV (17%)"}, "desorption_barrier_of_the_by_product_eV": {"r²SCAN+rVV10": 0.42, "rev-vdW-DF2": 0.39, "optB88-vdW": 0.57, "HSE06-D3(BJ)": 0.47, "ωB97M-V": 0.46, "spread": "0.18 eV (43%)"}, "vibrations": "calculated", "log10_prefactor_per_second_at_250_C": 11.1}, "log10_rate_of_the_fastest_reaction_per_site_per_second": {"r²SCAN+rVV10": [0.3, -0.2, -0.5], "rev-vdW-DF2": [-0.3, -0.6, -0.9], "optB88-vdW": [2.9, 2.0, 1.3], "HSE06-D3(BJ)": [0.3, -0.2, -0.5], "ωB97M-V": [1.1, 0.5, 0.1], "spread": [3.2, 2.6, 2.2]}}}, "inhibitor_layers": {"oxidised TiN": {"form": "a layer of SiC₄H₁₂N from SiMe₂(NMe₂)₂, held by Si–O bonds, in place of some of the face's H (SiMe₂(NMe₂)₂ + H* → SiC₄H₁₂N* + C₂H₇N)", "doubts": ["Some of these results are doubtful; see the notes after them."], "molecules_in_the_cell": 3, "molecules_per_nm2": 1.8, "height_Å": 3.9, "bonds_to_the_face": {"Si–O": {"for_each_molecule": 1.0, "mean_Å": 1.66}}, "hydrogen_bonds": {"its N–H to the face's O": {"for_each_molecule": 0.7, "mean_Å": 1.42}}, "share_of_the_face_hidden_from_above": 0.78, "widest_opening_from_above_Å": 3.2, "widest_opening_with_one_missing_Å": 6.5, "face's_protons_left_in_the_cell": {"O–H": 2}, "energy_of_adding_the_first_eV": {"r²SCAN+rVV10": -1.94, "rev-vdW-DF2": -1.75, "optB88-vdW": -2.06, "spread": "0.31 eV (16%)"}, "notes_on_the_results": {"doubts": ["By r²SCAN+rVV10 this form wouldn't be taken up in 100 s at 100 Pa and then stay for a second, between 100 and 300 °C, so the layer may not form.", "A proton moved as the first molecule relaxed, so that its energy is that of SiC₄H₁₃N, and not quite its equation's.", "Its first molecule's energy is -1.94 eV in r²SCAN+rVV10, where the separate calculation of its reactions on the clean face gave -1.04, at another site or in another pose or cell."]}}, "SiOCH": {"form": "a layer of SiC₄H₁₂N from SiMe₂(NMe₂)₂, held by Si–O bonds, in place of some of the face's H (SiMe₂(NMe₂)₂ + H* → SiC₄H₁₂N* + C₂H₇N)", "doubts": ["Some of these results are doubtful; see the notes after them."], "molecules_in_the_cell": 1, "molecules_per_nm2": 0.7, "height_Å": 3.2, "bonds_to_the_face": {"Si–O": {"for_each_molecule": 1.0, "mean_Å": 1.64}}, "share_of_the_face_hidden_from_above": 0.26, "widest_opening_from_above_Å": 9.1, "face's_protons_left_in_the_cell": {"O–H": 1}, "energy_of_adding_the_first_eV": {"r²SCAN+rVV10": -1.12, "rev-vdW-DF2": -1.04, "optB88-vdW": -1.25, "HSE06-D3(BJ)": -1.21, "ωB97M-V": -1.17, "spread": "0.21 eV (19%)"}, "loss_by_H₂": {"equation": "C₄H₁₂NSi* + H₂ → C₄H₁₃NSi + H*", "top_eV": {"r²SCAN+rVV10": 2.5, "rev-vdW-DF2": 2.39, "optB88-vdW": 2.48, "HSE06-D3(BJ)": 2.52, "ωB97M-V": 2.64, "spread": "0.25 eV (10%)"}, "reaction_energy_with_the_by_product_in_the_gas_eV": {"r²SCAN+rVV10": 1.63, "rev-vdW-DF2": 1.53, "optB88-vdW": 1.8, "HSE06-D3(BJ)": 1.63, "ωB97M-V": 1.66, "spread": "0.27 eV (17%)"}, "vibrations": "calculated", "log10_rate_per_molecule_per_second": {"r²SCAN+rVV10": [-27.3, -21.5, -17.5], "rev-vdW-DF2": [-25.9, -20.4, -16.6], "optB88-vdW": [-27.0, -21.2, -17.3], "HSE06-D3(BJ)": [-27.5, -21.6, -17.6], "ωB97M-V": [-28.9, -22.8, -18.6], "spread": [3.0, 2.4, 2.0]}}, "notes_on_the_results": {"doubts": ["The layer that we call full hides 26% of the face, not counting the face's own groups, and has an opening 9.1 Å wide. One more molecule can be added, and only our criterion on its energy stops the layer there."]}}}, "precursor_on_a_full_layer": {"oxidised TiN": "It wasn't calculated, since this layer isn't shown to stay at any of these temperatures, by any of the methods.", "SiOCH": {"cell": "1.45 nm², with 126 atoms in the slab and its layer, 1×1 k-points and a cutoff of 540 eV", "whole_molecule": {"shortest_distances_Å": {"its H to the face's O": 2.52}, "height_of_its_Ru_above_the_undisturbed_layer's_highest_heavy_atom_Å": 0.2, "bader_charge_of_the_bound_molecule_e": 0.01, "binding_energy_eV": {"r²SCAN+rVV10": -0.76, "rev-vdW-DF2": -0.7, "optB88-vdW": -1.03, "HSE06-D3(BJ)": -0.87, "ωB97M-V": -0.88, "spread": "0.33 eV (43%)"}, "vibrations": "estimated", "desorption": {"log10_prefactor_per_second_at_250_C": 18.2, "log10_rate_constant_per_second": {"r²SCAN+rVV10": [10.5, 12.0, 13.0], "rev-vdW-DF2": [11.2, 12.6, "at once"], "optB88-vdW": [7.3, 9.4, 10.8], "HSE06-D3(BJ)": [9.2, 11.0, 12.1], "ωB97M-V": [9.1, 10.9, 12.0], "spread": [3.9, 3.2, null]}}}, "fastest_reaction_by_r²SCAN+rVV10_at_250_C": {"equation": "O–H* + Ru(EtCp)₂ → O–Ru(EtCp)* + EtCpH", "doubts": ["Some of these results are doubtful; see the notes after them."], "sort": "exchange of its EtCp with the face's O–H", "lengths_at_its_top_Å": {"O–H, parting": 1.25, "H–C, forming": 1.35, "Ru–O, forming": 2.15}, "barrier_eV": {"r²SCAN+rVV10": 2.47, "rev-vdW-DF2": 2.41, "optB88-vdW": 2.28, "HSE06-D3(BJ)": 2.67, "ωB97M-V": 2.81, "spread": "0.53 eV (21%)"}, "top_eV": {"r²SCAN+rVV10": 1.71, "rev-vdW-DF2": 1.7, "optB88-vdW": 1.25, "HSE06-D3(BJ)": 1.8, "ωB97M-V": 1.93, "spread": "0.68 eV (40%)"}, "reaction_energy_with_the_by_product_in_the_gas_eV": {"r²SCAN+rVV10": 2.4, "rev-vdW-DF2": 2.39, "optB88-vdW": 2.01, "HSE06-D3(BJ)": 2.4, "ωB97M-V": 2.39, "spread": "0.39 eV (16%)"}, "desorption_barrier_of_the_by_product_eV": {"r²SCAN+rVV10": 1.46, "rev-vdW-DF2": 1.44, "optB88-vdW": 1.54, "HSE06-D3(BJ)": 1.3, "ωB97M-V": 1.3, "spread": "0.24 eV (16%)"}, "vibrations": "estimated", "log10_prefactor_per_second_at_250_C": 13.1, "notes_on_the_results": {"doubts": ["Its saddle wasn't followed down to the reactants and the products."]}}, "log10_rate_of_the_fastest_reaction_per_site_per_second": {"r²SCAN+rVV10": [-23.9, -18.6, -15.1], "rev-vdW-DF2": [-23.9, -18.5, -15.1], "optB88-vdW": [-19.3, -14.8, -11.8], "HSE06-D3(BJ)": [-23.9, -18.7, -15.6], "ωB97M-V": [-24.1, -19.5, -16.5], "spread": [4.8, 4.7, 4.7]}}}, "precursor_on_a_layer_with_one_molecule_missing": {"oxidised TiN": "It wasn't calculated, since this layer isn't shown to stay at any of these temperatures, by any of the methods.", "SiOCH": "The cell holds one molecule, so this is the clean surface."}, "comparison": {"about": "These are calculated steps on ideal slabs, and no forecast of whether or where a film grows, even where the methods agree. A rule that we built on such steps called 22 of 50 published cases of selective deposition rightly (44%), where always saying “no selectivity” gets 25. What follows comes from the same states as the rates above. The precursor's uptake is how often an empty site gains it for at least a second. Where the bound molecule stays that long, every collision is assumed to count, less any that a calculated saddle before that state turns back. Otherwise it's the collisions times the chance of its likeliest reaction that leaves its central atom there. It has a range where a product can fall back or carry that atom off, or where the whole molecule, if it ignored its neighbours, would fill most sites but leaves within a second, as the further step that uses that state up takes a second or no time. Where r²SCAN+rVV10 has a by-product leave within that second, its calculated exit is the further step, and gives no range. By our own criterion the inhibitor stays where a lone molecule takes the layer's form within 100 s at 100 Pa, and then can't return to the gas within a second. A form that loses an H to a metal, or an acidic one to a bare metallic nitride's N or a metal's adsorbed O (whose hop to the metal is assumed), stays instead unless it's over 0.2 eV uphill in free energy, with that H adsorbed or gone as H₂ at 0.1 Pa, and always where we lack the H's energy. The layer is then taken to be complete, unless heat removes one of its molecules, or takes one over the top of a scission on a metal (other than a β hydrogen's), within a second, which may only thin it, and the precursor then has no rate. Nor has it where a form that wouldn't last crosses such a top, or loses one of two fragments other than H, sooner than it returns to the gas. Otherwise, where no form stays the surface is taken to be clean, though a few molecules may still break there, and where only another form does, whose layer wasn't calculated, the precursor has no rate. A layer is full by our own cut-off on what a further molecule gains, and a missing molecule's site is as it was before the inhibitor came. Further bonds, cross-links and reactions of a molecule's leftover ligands are left out, and only a few sorts of loss were searched. A form that has given off a by-product is assumed not to return, though on a hydroxylated oxide it might, by taking a neighbouring OH's proton.", "the_inhibitor's_fate": {"oxidised TiN": {"r²SCAN+rVV10": ["doesn't stay by the paths that were found", "doesn't stay by the paths that were found", "doesn't stay by the paths that were found"], "rev-vdW-DF2": ["doesn't stay by the paths that were found", "doesn't stay by the paths that were found", "doesn't stay by the paths that were found"], "optB88-vdW": ["doesn't stay by the paths that were found", "doesn't stay by the paths that were found", "doesn't stay by the paths that were found"]}, "SiOCH": {"note": "These leave out its decomposition, which has no calculated rate.", "r²SCAN+rVV10": ["stays", "stays", "stays"], "rev-vdW-DF2": ["stays", "stays", "stays"], "optB88-vdW": ["stays", "stays", "stays"], "HSE06-D3(BJ)": ["stays", "stays", "stays"], "ωB97M-V": ["stays", "stays", "stays"]}}, "log10_of_the_precursor's_uptake_on_oxidised TiN_over_that_on_SiOCH": {"without the inhibitor": {"r²SCAN+rVV10": ["2.2 to 22.8", 4.3, 2.8], "rev-vdW-DF2": ["1.0 to 4.0", 2.3, 1.3], "optB88-vdW": ["2.2 to 18.1", 3.9, 2.5], "spread": [18.8, 2.0, 1.5]}}, "at_250_C": {"the inhibitor": "By r²SCAN+rVV10, on oxidised TiN the inhibitor doesn't stay by the paths that were found, and on SiOCH it stays. On oxidised TiN the inhibitor would react in about 10^4.4 s, so a longer dose or a slightly lower barrier would leave some of it. On oxidised TiN the inhibitor's own barrier is rough, as its top is no saddle. On oxidised TiN that is the result of our closed, ordered layer of O, and a disordered oxide may well take the inhibitor up. On SiOCH one more molecule would still lower the free energy, by about 0.5 eV, so a real layer may be denser, and may block better. On SiOCH the layer that we call full hides only 26% of the face, not counting any groups of the face's own. On SiOCH each of its molecules keeps a reactive group on its Si, whose further reactions are left out. On SiOCH no rate is given for the layer's loss by heat.", "without the inhibitor": "By r²SCAN+rVV10, on oxidised TiN the precursor is taken up by reacting (O–H* + Ru(EtCp)₂ → O–Ru(EtCp)* + EtCpH), at under 10^-10 s⁻¹. On oxidised TiN part of that reaction's way has no calculated top, so the rate may be too high. On oxidised TiN that reaction may have an easier way than the one that is given, so the rate may be too low. On SiOCH the precursor is taken up by reacting (O–H* + Ru(EtCp)₂ → O–Ru(EtCp)* + EtCpH), at under 10^-10 s⁻¹. On SiOCH part of that reaction's way has no calculated top, so the rate may be too high. Its calculated uptake is at least tenfold faster on oxidised TiN by all 3 methods. It's under 10^-4 s⁻¹ on both by all 3 methods."}}}